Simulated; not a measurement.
{"formula": "Sr3Au2In4", "space_group": "C2/m", "property": "relaxed structure and formation energy", "method": {"name": "r²SCAN", "program": "dft", "known_error": "On alloys and other crystals with few anions or none in our tests, it missed measured formation enthalpies by 0.05 eV per atom and volumes by 1.5% on average. Its competing phases and elements may have used any of our builds. Put on one zero, their energies agreed within 0.13 meV per atom in nine of ten, but about one magnetic run in fifty ended in another state."}, "notes": ["A learned potential took the relaxation's first steps, and DFT finished it. No distortion of lower symmetry was looked for, except any that an order of spins or orbitals brings, so the crystal may be unstable against one.", "The values with spin–orbit coupling rest on a further run, with no atom moved. All the others leave it out.", "The hull is built from a list of measured and predicted phases of these elements, in the same method. Most of those were relaxed by a learned potential and then loosely by DFT, which in a few left the potential's cell as it was.", "In our tests the cohesive energies of 22 transition metals missed by 0.4 eV per atom on average, and a compound carries its elements' errors in proportion.", "The states at the Fermi level are averaged over about 0.1 eV.", "A label such as Sr1 counts that element's sites, in the structure's order.", "The formation energy is relative to fcc Sr (ferromagnetic in r²SCAN, unlike the real metal; the moments lower that metal by about 8 meV per Sr atom), fcc Au and tetragonal In.", "Our list of phases has no other structure of this formula, so none was compared."], "values": {"formation_energy_eV_per_atom": -0.689, "energy_above_hull_meV_per_atom": 14, "cohesive_energy_eV_per_atom": 3.11, "band_gap_eV": 0.0, "states_at_fermi_level_per_eV_per_atom": 0.46, "unenhanced_sommerfeld_coefficient_mJ_per_K2_per_mol_of_atoms": 1.09, "density_g_per_cm3": 7.35, "volume_Å3_per_atom": 28.03, "magnetic_order": "none", "formation_energy_with_spin_orbit_eV_per_atom": -0.695, "band_gap_with_spin_orbit_eV": 0.0, "states_at_fermi_level_with_spin_orbit_per_eV_per_atom": 0.47, "dimensions_of_bonding": 3, "is_polar": false, "nearest_neighbours_Å": {"Au–In": 2.84, "Sr–Au": 3.3, "Sr–In": 3.3}, "neighbours": {"Sr1": "8 In (2 at 3.30, 2 at 3.42 and 4 at 3.62 Å), 4 Au at 3.38 Å and 2 Sr at 4.02 Å", "Sr2": "4 Au (1 at 3.30, 2 at 3.38 and 1 at 3.79 Å), 7 In at 3.40 to 3.63 Å and 1 Sr at 4.02 Å", "Au": "3 In (2 at 2.84 and 1 at 2.87 Å) and 6 Sr (1 at 3.30, 4 at 3.38 and 1 at 3.79 Å)", "In1": "2 Au at 2.84 Å, 2 In at 2.97 and 3.25 Å and 6 Sr at 3.30 to 3.63 Å", "In2": "1 Au at 2.87 Å, 3 In (2 at 2.95 and 1 at 3.25 Å) and 5 Sr (3 at 3.42 and 2 at 3.62 Å)"}, "lowest_mixture_of_other_formulas": [{"formula": "SrAuIn", "space_group": "Pnma", "share_of_atoms": 0.667, "formation_energy_eV_per_atom": -0.745, "structure_is_from": "the Materials Project"}, {"formula": "SrIn2", "space_group": "P6_3/mmc", "share_of_atoms": 0.333, "formation_energy_eV_per_atom": -0.621, "structure_is_from": "the Materials Project"}], "energy_above_that_mixture_meV_per_atom": 14}, "structure": {"cell": {"a": 11.858, "b": 4.81, "c": 9.548, "beta": 112.14}, "sites": [["Sr", "2a", 0, 0, 0], ["Sr", "4i", 0.3155, 0, 0.3615], ["Au", "4i", 0.4011, 0, 0.7328], ["In", "4i", 0.0152, 0, 0.3525], ["In", "4i", 0.2546, 0, 0.9129]], "relaxed_in": "r²SCAN", "before_relaxation": {"source": "a calculated one from the Alexandria database", "space_group": "C2/m", "cell": {"a": 11.935, "b": 4.864, "c": 9.625, "beta": 112.84}, "sites": [["Sr", "2a", 0, 0, 0], ["Sr", "4i", 0.3154, 0, 0.3616], ["Au", "4i", 0.4018, 0, 0.7337], ["In", "4i", 0.0157, 0, 0.3533], ["In", "4i", 0.2565, 0, 0.9145]]}}, "notes_on_the_results": {"notes": ["The relaxed crystal is itself among the listed phases, one from Alexandria.", "No moments survive from a start with parallel spins."]}, "run_times": {"relaxation_and_ground_state": ["The learned potential PET-MAD, first guess at the structure, which DFT may not use (9 atoms): 13 s on 4 vCPUs (AMD EPYC).", "r²SCAN single point, 3 runs (9 atoms): from 14 s (120 k-points, light settings) to 23 s (120 k-points, spin-polarised, light settings) on 4 vCPUs (AMD EPYC), summing to 55 s.", "r²SCAN single point (9 atoms, 400 k-points): 11 s on 16 vCPUs (AMD EPYC).", "r²SCAN relaxation (9 atoms, 192 k-points, 6 steps): 21 s on 16 vCPUs (AMD EPYC).", "r²SCAN single point with band energies (9 atoms, 192 k-points, bands at 252 k-points): 19 s on 16 vCPUs (AMD EPYC).", "r²SCAN single point with density of states (9 atoms, 81 k-points, 648-point k-mesh for the density of states): 9 s on 16 vCPUs (AMD EPYC).", "r²SCAN+SOC single point with density of states (9 atoms, 81 k-points, 648-point k-mesh for the density of states): 35 s on 16 vCPUs (AMD EPYC).", "Together these used 30 vCPU-minutes."]}}